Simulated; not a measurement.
{"formula": "Ni4RhCu3", "space_group": "P2/c", "property": "plasma frequency and Fermi velocity", "method": {"name": "r²SCAN", "program": "The DFT code and BoltzTraP2 26.3.1", "known_error": "In our tests on 28 metals, its plasma frequencies missed the measured ones by 13% in the median and were mostly too high, most of all in the magnets Fe and FeSn, at 1.7 and 2.6 times the measured."}, "notes": ["BoltzTraP2 interpolated the bands from 14313 irreducible k-points. The sums over the Fermi surface are at 300 K, without spin–orbit coupling. The plasma frequency is Drude's, unscreened. All electrons are taken to have one mean free path λ, which isn't calculated. Correlations that make electrons heavier are left out.", "These are the figures of the magnetic order that is given, and can change much with that order.", "The remaining notes are on the crystal's structure and ground state.", "r²SCAN can give a metal moments that are too large, or that the real one lacks, and can choose the wrong order."], "values": {"plasma_frequency_eV": 4.49, "rms_fermi_velocity_1e5_m_per_s": 3.17, "resistivity_times_mean_free_path_1e-16_ohm_m2": 11.1, "lowest_plasma_frequency_eV": 4.35, "highest_plasma_frequency_eV": 4.73, "resistivity_times_mean_free_path_along_best_axis_1e-16_ohm_m2": 9.27, "resistivity_times_mean_free_path_along_worst_axis_1e-16_ohm_m2": 12.9, "spin_polarisation_of_current_percent": 70}, "structure": {"cell": {"a": 4.355, "b": 5.071, "c": 8.36, "beta": 100.42}, "sites": [["Ni", "2e", 0, 0.1261, 0.25], ["Ni", "2f", 0.5, 0.8828, 0.25], ["Ni", "4g", 0.249, 0.1172, 0.9983], ["Rh", "2e", 0, 0.632, 0.25], ["Cu", "2f", 0.5, 0.3672, 0.25], ["Cu", "4g", 0.2558, 0.3723, 0.5003]], "relaxed_in": "r²SCAN", "starting_structure": "a calculated one from the Alexandria database"}, "ground_state": {"method": "r²SCAN", "program": "dft", "energy_above_hull_meV_per_atom": 55, "magnetic_order": "ferromagnetic"}, "notes_on_the_results": {"notes": ["The plasma frequency is 4.73 eV along b, 4.40 at 6° from [101] and 4.35 at 25° from a, with a root mean square of 4.49.", "The resistivity times λ is 9.27 × 10⁻¹⁶ Ω m² along b, 11.7 at 10° from [10−1] and 12.9 at 25° from [101], with a harmonic mean of 11.1.", "The mean plasma frequency is 4.15 eV for the majority spin and 1.73 eV for the minority spin, which add in squares. In these sums the two spins have 0.18 and 0.70 states per eV and atom, with root-mean-square velocities of 6.53 and 1.37 × 10⁵ m/s. With one relaxation time, the current's spin polarisation is 70%, in favour of the majority spin."]}, "run_times": {"this_property": ["r²SCAN single point with band energies, 113 runs (16 atoms, 528 k-points, spin-polarised): from 49 s (bands at 204 k-points) to 3.3 min (bands at 246 k-points) on 16 vCPUs, summing to 3.8 h.", "BoltzTraP2, band interpolation and Boltzmann transport, 4 runs (16 atoms, 27 bands): from 14 s (318 irreducible k-points) to 38 s (2,324 irreducible k-points) on 4 vCPUs (Intel Xeon), summing to 90 s.", "BoltzTraP2, band interpolation and Boltzmann transport, 2 runs (16 atoms, 27 bands): 2.6 min (6,941 irreducible k-points) and 10 min (14,313 irreducible k-points) on 32 vCPUs.", "Together these used 68 vCPU-hours."]}}